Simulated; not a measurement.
{"formula": "LaPdSbO6", "space_group": "P312", "property": "large polarons", "method": {"name": "r²SCAN, by Fröhlich's model and Feynman's solution of it, from the band masses, the Born charges and the vibrations at Γ", "program": "dft", "known_error": "In our tests on six simple semiconductors and halides, the electrons' coupling lay within 20% of the value that follows from measurements in five (listed by Devreese, arXiv:cond-mat/0004497) and was half of it in CuCl (whose measured phonon we took from memory), and holes, edges of d or f bands and compounds of Pb, Bi or Po weren't tested."}, "notes": ["Spin–orbit coupling is left out. Where an edge is made of the levels of Sb, other than s levels, it can change that carrier's mass severalfold, and the other values change with the mass.", "Masses are in electron masses, at the polar phonons' energy from each band edge, and α is the Fröhlich coupling. The model leaves out short-range forces, which can trap a carrier whatever its α.", "Here k is in the reciprocal vectors of the cell that is given.", "The remaining notes are on the crystal's structure and ground state.", "In our tests on compounds of Rh, Ir, Pd, Pt or Au with oxygen or a halogen, the gap in r²SCAN was typically 30 to 50% narrower than HSE06's, which may itself be too wide."], "values": {"electron_frohlich_coupling": 3.49, "electron_polaron_binding_meV": 177, "electron_polaron_mass_m_e": 5.2, "hole_frohlich_coupling": null, "hole_polaron_binding_meV": null, "hole_polaron_mass_m_e": null, "mean_longitudinal_polar_phonon_meV": 49}, "structure": {"cell": {"a": 5.232, "c": 5.237}, "sites": [["La", "1a", 0, 0, 0], ["Pd", "1d", "1/3", "2/3", 0.5], ["Sb", "1f", "2/3", "1/3", 0.5], ["O", "6l", 0.3673, 0.0014, 0.7107]], "relaxed_in": "r²SCAN", "starting_structure": "a calculated one, made by putting other elements into a structure from the Materials Project or the Crystallography Open Database and relaxing it with the learned potential PET-OMat"}, "ground_state": {"method": "r²SCAN", "program": "dft", "energy_above_hull_meV_per_atom": 0, "magnetic_order": "none"}, "notes_on_the_results": {"notes": ["ε∞ is 4.96 and ε₀ is 14.5, and 1/ε∞ − 1/ε₀, as a mean over directions, is 0.133. The longitudinal polar modes that screen most lie between 19 and 84 meV. One mean stands for them only roughly.", "Electrons, at a point near k = (0.66, −0.33, 0.09): the conductivity mass is 2.1, and α uses ⟨√m⟩² = 2.1. Summed over the polar modes, α is 3.49, and with a mean phonon of 48 meV the length √(ħ/2mω) is 6.1 Å. The polaron is bound by 177 meV, and its mass is 5.2. With the band's anisotropy, the coupling adds to the polaron's mass, to first order, as α = 3.92 would in a round band. By direction and band, the masses run from about 1.3 to 6.0 or more, so one mass stands for them only roughly.", "Holes, at M: the conductivity mass is 4.3, and α uses ⟨√m⟩² = 5.1. Summed over the polar modes, α is 5.18, and with a mean phonon of 49 meV the length √(ħ/2mω) is 3.9 Å. The polaron is bound by 273 meV, and its mass is 66. With the band's anisotropy, the coupling adds to the polaron's mass, to first order, as α = 7.58 would in a round band. By direction and band, the masses run from about 2.3 to 65 or more, so one mass stands for them only roughly. The polaron's mass is unsure, since at so strong a coupling it rises steeply with any error in α, and the carrier may trap itself. Many carriers would lie further from the edge than the band was followed, so the conductivity mass and the polaron's mass are rough. None of these numbers for the holes counts as a value, since in r²SCAN another valley at K, or a flat stretch of the band, lies within 0.05 eV of their edge, and the model leaves that out.", "Each band within 0.12 eV of an edge is calculated out to 0.4 Å⁻¹ from it, and interpolated smoothly between the calculated directions. The conductivity mass is from the carriers' mean squared speed in those bands, by Boltzmann's weights. Their kT is set to two fifths of the phonons' energy, so that a parabolic band's current would be carried at that energy.", "For the coupling and the range of masses, a band is taken as a parabola in each direction, which understates α and the polaron's mass where it flattens further out. Where it doesn't reach the phonons' energy, the parabola is fitted where it comes nearest to that, and is rough. In the coupling, a split-off band counts by its Boltzmann factor at 300 K, or is left out if it's over 0.04 eV away and flat in some direction. A polaron's mass is the conductivity mass times the factor that Feynman's whole solution gives for the ellipsoid that best fits its band."]}, "run_times": {"this_property": ["r²SCAN DFPT Γ-point phonons, permittivity and Born charges with their ground state (9 atoms, 5×5×5 k-mesh, further k-points of its own for the field's response): 99 s on 4 vCPUs (Intel Xeon Platinum 8259CL).", "r²SCAN single point with band energies, 5 runs (9 atoms, 81 k-points): from 5 s (bands at 1 k-point) to 19 s (bands at 63 k-points) on 4 vCPUs, summing to 71 s.", "Together these used 11 vCPU-minutes."]}}